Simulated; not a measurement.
{"formula": "Y4CoCr3O12", "space_group": "P-1", "property": "effective masses", "method": {"name": "r²SCAN+U without spin–orbit coupling or phonons, as the bare bands' conductivity masses, averaged over each edge's carriers at 300 K", "program": "The DFT code and BoltzTraP2 26.3.1"}, "notes": ["A carrier's mass is the harmonic mean over directions.", "The distance to the next band is the least at one k-point, among the states within 0.1 eV of the edge.", "A density-of-states mass is that of one band with both spins which would hold as many carriers.", "The moments are held in their order, which a real crystal may have lost at 300 K. Another order, even of nearly the same energy, can halve or double a heavy mass.", "These masses can depend strongly on the U, and with the same U two codes differed by a quarter in one of our tests. Real carriers in such a crystal may hop as small polarons, which are left out.", "Coordinates of k are in the reciprocal axes of the conventional cell.", "The remaining notes are on the crystal's structure and ground state.", "In our tests on oxides, the gap in r²SCAN with a U missed measured ones by 0.5 eV on average, and was about as often too wide as too narrow.", "r²SCAN+U can choose the wrong magnetic order, or give one to a crystal that really has none."], "caution": "Some of these results are doubtful; see the notes after them.", "structure": {"cell": {"a": 5.223, "b": 5.51, "c": 7.506, "alpha": 90.28, "beta": 90.11, "gamma": 90.1}, "sites": [["Y", "2i", 0.0164, 0.4309, 0.2478], ["Y", "2i", 0.4806, 0.9334, 0.2481], ["Co", "1a", 0, 0, 0], ["Cr", "1b", 0, 0, 0.5], ["Cr", "1e", 0.5, 0.5, 0], ["Cr", "1h", 0.5, 0.5, 0.5], ["O", "2i", 0.105, 0.9664, 0.7539], ["O", "2i", 0.1921, 0.7017, 0.0529], ["O", "2i", 0.1926, 0.6978, 0.4471], ["O", "2i", 0.3017, 0.197, 0.0531], ["O", "2i", 0.3065, 0.1976, 0.4462], ["O", "2i", 0.3969, 0.4658, 0.7505]], "relaxed_in": "r²SCAN+U (U = 2.3 eV on Co and 1 eV on Cr)", "starting_structure": "a guess, made by putting other elements into another crystal's structure, and relaxing or resizing it with learned potentials"}, "values": {"electron_mass_mₑ": 3.5, "electron_masses_by_direction_mₑ": {"at 5° from [110]": 1.8, "at 2° from [1−10]": 3.6, "along c": 38}, "electron_density_of_states_mass_mₑ": 3.1, "effective_density_of_conduction_states_at_300_K_per_cm3": 1.4e+20, "conduction_bottom_at": "Γ", "distance_to_the_next_conduction_band_of_its_spin_eV": 0.08, "distance_to_the_conduction_bottom_of_the_other_spin_eV": 0.17, "hole_mass_mₑ": 4.3, "hole_masses_by_direction_mₑ": {"at 8° from [1−10]": 3.0, "at 19° from [110]": 4.9, "at 17° from c": 6.2}, "hole_density_of_states_mass_mₑ": 3.3, "effective_density_of_valence_states_at_300_K_per_cm3": 1.5e+20, "valence_top_at": "zone-boundary point k = (0.5, −0.5, 0)", "distance_to_the_next_valence_band_of_its_spin_eV": 0.04, "distance_to_the_valence_top_of_the_other_spin_eV": 0.05}, "ground_state": {"method": "r²SCAN+U", "program": "dft", "energy_above_hull_meV_per_atom": 4, "magnetic_order": "ferrimagnetic"}, "notes_on_the_results": {"notes": ["The gap of these bands, 1.79 eV, is well under HSE06's, 3.16, but HSE06 can overstate the gaps of such compounds, so either may be the nearer."], "on_the_method": {"known_error": "We have no test on magnets or on bands as narrow as its electrons' and holes', whose masses depend strongly on the functional and the U, and whose real carriers often hop as small polarons."}}, "run_times": {"this_property": ["r²SCAN+U single point with band energies, 5 runs (20 atoms, 192 k-points, spin-polarised): from 42 s (bands at 122 k-points) to 63 s (bands at 273 k-points) on 16 vCPUs (AMD EPYC), summing to 4.5 min.", "BoltzTraP2, band interpolation and Boltzmann transport (20 atoms, 13 bands, 653 irreducible k-points): 14 s on 4 vCPUs (AMD EPYC).", "Together these used 73 vCPU-minutes."]}}